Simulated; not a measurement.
{"formula": "Ag7As", "space_group": "Fm-3m", "property": "plasma frequency and Fermi velocity", "method": {"name": "r²SCAN", "program": "The DFT code and BoltzTraP2 26.3.1", "known_error": "In our tests on 28 metals, its plasma frequencies missed the measured ones by 13% in the median and were mostly too high, most of all in the magnets Fe and FeSn, at 1.7 and 2.6 times the measured."}, "notes": ["BoltzTraP2 interpolated the bands from 145 irreducible k-points. The sums over the Fermi surface are at 300 K, without spin–orbit coupling. The plasma frequency is Drude's, unscreened. All electrons are taken to have one mean free path λ, which isn't calculated. Correlations that make electrons heavier are left out."], "values": {"plasma_frequency_eV": 6.08, "rms_fermi_velocity_1e5_m_per_s": 10.2, "resistivity_times_mean_free_path_1e-16_ohm_m2": 13.8}, "structure": {"cell": {"a": 8.241}, "sites": [["Ag", "4a", 0, 0, 0], ["Ag", "24d", 0, 0.25, 0.25], ["As", "4b", 0.5, 0.5, 0.5]], "relaxed_in": "r²SCAN", "starting_structure": "a calculated one from the Alexandria database"}, "ground_state": {"method": "r²SCAN", "program": "dft", "energy_above_hull_meV_per_atom": 69, "magnetic_order": "none"}, "notes_on_the_results": {"notes": ["On their own k-mesh, these sums have 0.24 states per eV and atom at the Fermi level."]}, "run_times": {"this_property": ["r²SCAN single point with band energies, 3 runs (8 atoms, 7×7×7 k-mesh): from 10 s (bands at 29 k-points) to 17 s (bands at 145 k-points) on 4 vCPUs (AMD EPYC), summing to 37 s.", "r²SCAN single point with band energies, 2 runs (8 atoms, 7×7×7 k-mesh, bands at 320 k-points): 8 to 13 s each on 16 vCPUs (AMD EPYC).", "BoltzTraP2, band interpolation and Boltzmann transport, 3 runs (8 atoms): from 9 s (3 bands, 145 irreducible k-points) to 11 s (3 bands, 29 irreducible k-points) on 4 vCPUs (AMD EPYC), summing to 30 s.", "Together these used 10 vCPU-minutes."]}}